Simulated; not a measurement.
{"formula": "Zn2Ni3O8", "space_group": "P6_3mc", "property": "effective masses", "method": {"name": "r²SCAN+U without spin–orbit coupling or phonons, as the bare bands' conductivity masses, averaged over each edge's carriers at 300 K", "program": "The DFT code and BoltzTraP2 26.3.1"}, "notes": ["A carrier's mass is the harmonic mean over directions.", "The distance to the next band is the least at one k-point, among the states within 0.1 eV of the edge.", "The remaining notes are on the crystal's structure and ground state.", "In a compound of low-spin Fe, Co or Ni without moments, the gap in r²SCAN+U can be too wide as well as too narrow."], "caution": "Some of these results are doubtful; see the notes after them.", "structure": {"cell": {"a": 5.658, "c": 9.08}, "sites": [["Zn", "2b", "1/3", "2/3", 0], ["Zn", "2b", "1/3", "2/3", 0.384], ["Ni", "6c", 0.1647, 0.8353, 0.6728], ["O", "2a", 0, 0, 0.0706], ["O", "2b", "1/3", "2/3", 0.7782], ["O", "6c", 0.1554, 0.8446, 0.2786], ["O", "6c", 0.4813, 0.5187, 0.5554]], "relaxed_in": "r²SCAN+U (U = 2.4 eV on Ni)", "starting_structure": "a calculated one from the Alexandria database"}, "values": {"electron_mass_mₑ": 1.2, "electron_masses_by_direction_mₑ": {"in the ab plane": 1.2, "along c": 1.2}, "electron_density_of_states_mass_mₑ": 2.3, "effective_density_of_conduction_states_at_300_K_per_cm3": 9e+19, "conduction_bottom_at": "M", "distance_to_the_next_conduction_band_eV": 0.12, "hole_mass_mₑ": 4.7, "hole_masses_by_direction_mₑ": {"in the ab plane": 5.0, "along c": 4.1}, "hole_density_of_states_mass_mₑ": 7.5, "effective_density_of_valence_states_at_300_K_per_cm3": 5.1e+20, "valence_top_at": "Γ", "distance_to_the_next_valence_band_eV": 0.0}, "ground_state": {"method": "r²SCAN+U", "program": "dft", "energy_above_hull_meV_per_atom": 104, "magnetic_order": "none"}, "notes_on_the_results": {"notes": ["Two bands meet at the valence top, to within 5 meV.", "The gap of these bands, 0.61 eV, is well under HSE06's with spin–orbit coupling, 1.83, but HSE06 can overstate the gaps of such compounds, so either may be the nearer.", "The remaining notes are on the crystal's structure and ground state.", "Another structure of this formula, one from the Materials Project in space group C2/m, lies 22 meV per atom below the crystal."], "on_the_method": {"known_error": "We have no test on bands as narrow as its holes', whose masses depend strongly on the functional and the U, and whose real carriers often hop as small polarons."}}, "run_times": {"this_property": ["r²SCAN+U single point with band energies, 5 runs (26 atoms, 196 k-points): from 15 s (bands at 30 k-points) to 82 s (bands at 320 k-points) on 16 vCPUs (AMD EPYC), summing to 4.0 min.", "BoltzTraP2, band interpolation and Boltzmann transport (26 atoms, 8 bands, 226 irreducible k-points): 7 s on 4 vCPUs (AMD EPYC).", "Together these used 64 vCPU-minutes."]}}